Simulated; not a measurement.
{"material": "amorphous Y₀.₆Hf₀.₄O₁.₇ on GaN", "family": "amorphous insulators on GaN and silicon carbide", "design": {"channel": "GaN", "host": "Y", "guest": "Hf", "share": 0.4, "nitrogen": 0}, "what": "one periodic stack of amorphous Y₀.₆Hf₀.₄O₁.₇ and GaN(0001), with two interfaces", "formula": "Ga120Hf16Y24H18N120O77", "method": "Quenched from the melt with the learned potential PET-MAD, and partly relaxed in r²SCAN with the channel's inner planes held. The barriers use this stack's line-up, HSE06 edges for the channel, and dielectric-dependent PBE0 edges for the vibrating glass. The channel is two mirrored halves, whose backs are capped with hydrogen and face each other across a gap.", "check_against_measurements": {"summary": "Barriers for holes were compared with 18 photoemission values from three groups, mostly of simple oxides on GaN. A change of insulator within one group's values was 0.63 eV off, against 1.03 eV for predicting no change, but among the metal oxides alone it was hardly better than predicting no change. Barriers for electrons failed the same check (1.6 eV off, no better than no change), and oxynitrides, the interface's own dipole and the other properties are unchecked.", "properties": {"barrier for holes": {"bar": "missed, with an error in a change of 0.63 eV, where 0.5 was allowed and predicting no change gives 1.03", "least_change_taken_as_resolved": "0.65 eV"}}, "failed": {"barrier for electrons": "an error in a change of 1.63 eV, against a bar of 0.50 and 1.60 for predicting no change"}}, "known_limit": "Against 12 measured cases on GaN and SiC, ten of this method's conduction edges were within about 0.8 eV, as often high as low. MgO's was about 3 eV too low, and that of an oxide of Al and Ti 1.5 eV too high. So a change in the barrier for electrons between insulators was no better than predicting none.", "caveats": ["By our own rule, a cell is partly crystallised if its cations' strongest Bragg peak is over half a perfect crystal's. Glassy ones have 0.15 to 0.4 of it, and some lie between.", "The hybrid's gaps of these glasses can miss those of real films by about 2 eV either way. Silica's is 9.9 eV against a measured 8.9 (Afanas'ev and Stesmans, 2000), and MgO's barriers on GaN are 2.3 eV for holes and 0.1 for electrons, against a measured 1.2 and 2.8 (Supardan and colleagues, 2019)."], "quench_ps": 13.8, "partly_crystallised": false, "strongest_bragg_peak_of_the_cations": 0.216, "barriers_ev": {"electrons": 2.056, "holes": 0.785}, "r2scan_gap_at_one_k_point_ev": 2.149, "largest_force_left_ev_angstrom": 0.227, "structure_from_learned_potential": {"lattice_angstrom": [[9.567, 5.524, 0.0], [-9.567, 5.524, 0.0], [0.0, 0.0, 47.171]], "sites_fractional": [["Ga", 0.0075, 0.5035, 0.5946], ["Ga", 0.1606, 0.8282, 0.5938], ["Ga", 0.0071, 0.0077, 0.5971], ["Ga", 0.1725, 0.3371, 0.5947], ["Ga", 0.3357, 0.6689, 0.5977], ["Ga", 0.3315, 0.1639, 0.5951], ["Ga", 0.505, 0.5098, 0.5954], ["Ga", 0.6712, 0.8424, 0.5979], ["Ga", 0.5019, 0.0003, 0.5942], ["Ga", 0.6739, 0.3369, 0.5854], ["Ga", 0.8369, 0.6771, 0.5967], ["Ga", 0.8423, 0.1732, 0.595], ["N", 0.171, 0.6678, 0.5807], ["N", 0.3329, 0.9984, 0.5815], ["N", 0.171, 0.17, 0.5811], ["N", 0.3376, 0.5034, 0.5813], ["N", 0.5034, 0.8348, 0.5819], ["N", 0.5032, 0.3353, 0.5823], ["N", 0.6712, 0.6753, 0.5822], ["N", 0.8393, 0.0054, 0.5821], ["N", 0.6714, 0.1679, 0.5805], ["N", 0.8393, 0.5083, 0.5817], ["N", 0.0009, 0.8398, 0.581], ["N", 0.0056, 0.3377, 0.5806], ["Ga", 0.1685, 0.6671, 0.5398], ["Ga", 0.3329, 0.9994, 0.54], ["Ga", 0.1661, 0.1665, 0.54], ["Ga", 0.3334, 0.5009, 0.5402], ["Ga", 0.5004, 0.832, 0.5406], ["Ga", 0.4976, 0.3336, 0.5392], ["Ga", 0.6677, 0.6688, 0.5407], ["Ga", 0.8342, 0.9997, 0.5407], ["Ga", 0.6673, 0.164, 0.5386], ["Ga", 0.8374, 0.5046, 0.539], ["Ga", 0.0002, 0.8351, 0.54], ["Ga", 0.001, 0.3337, 0.5397], ["N", 0.0, 0.5, 0.5262], ["N", 0.1667, 0.8333, 0.5262], ["N", 0.0, 0.0, 0.5262], ["N", 0.1667, 0.3333, 0.5262], ["N", 0.3333, 0.6667, 0.5262], ["N", 0.3333, 0.1667, 0.5262], ["N", 0.5, 0.5, 0.5262], ["N", 0.6667, 0.8333, 0.5262], ["N", 0.5, 0.0, 0.5262], ["N", 0.6667, 0.3333, 0.5262], ["N", 0.8333, 0.6667, 0.5262], ["N", 0.8333, 0.1667, 0.5262], ["Ga", 0.0, 0.5, 0.4847], ["Ga", 0.1667, 0.8333, 0.4847], ["Ga", 0.0, 0.0, 0.4847], ["Ga", 0.1667, 0.3333, 0.4847], ["Ga", 0.3333, 0.6667, 0.4847], ["Ga", 0.3333, 0.1667, 0.4847], ["Ga", 0.5, 0.5, 0.4847], ["Ga", 0.6667, 0.8333, 0.4847], ["Ga", 0.5, 0.0, 0.4847], ["Ga", 0.6667, 0.3333, 0.4847], ["Ga", 0.8333, 0.6667, 0.4847], ["Ga", 0.8333, 0.1667, 0.4847], ["N", 0.1667, 0.6667, 0.4711], ["N", 0.3333, 1.0, 0.4711], ["N", 0.1667, 0.1667, 0.4711], ["N", 0.3333, 0.5, 0.4711], ["N", 0.5, 0.8333, 0.4711], ["N", 0.5, 0.3333, 0.4711], ["N", 0.6667, 0.6667, 0.4711], ["N", 0.8333, 1.0, 0.4711], ["N", 0.6667, 0.1667, 0.4711], ["N", 0.8333, 0.5, 0.4711], ["N", 0.0, 0.8333, 0.4711], ["N", 1.0, 0.3333, 0.4711], ["Ga", 0.1667, 0.6667, 0.4296], ["Ga", 0.3333, 1.0, 0.4296], ["Ga", 0.1667, 0.1667, 0.4296], ["Ga", 0.3333, 0.5, 0.4296], ["Ga", 0.5, 0.8333, 0.4296], ["Ga", 0.5, 0.3333, 0.4296], ["Ga", 0.6667, 0.6667, 0.4296], ["Ga", 0.8333, 1.0, 0.4296], ["Ga", 0.6667, 0.1667, 0.4296], ["Ga", 0.8333, 0.5, 0.4296], ["Ga", 0.0, 0.8333, 0.4296], ["Ga", 1.0, 0.3333, 0.4296], ["N", 0.0, 0.5, 0.4161], ["N", 0.1667, 0.8333, 0.4161], ["N", 0.0, 0.0, 0.4161], ["N", 0.1667, 0.3333, 0.4161], ["N", 0.3333, 0.6667, 0.4161], ["N", 0.3333, 0.1667, 0.4161], ["N", 0.5, 0.5, 0.4161], ["N", 0.6667, 0.8333, 0.4161], ["N", 0.5, 0.0, 0.4161], ["N", 0.6667, 0.3333, 0.4161], ["N", 0.8333, 0.6667, 0.4161], ["N", 0.8333, 0.1667, 0.4161], ["Ga", 0.0, 0.5, 0.3746], ["Ga", 0.1667, 0.8333, 0.3746], ["Ga", 0.0, 0.0, 0.3746], ["Ga", 0.1667, 0.3333, 0.3746], ["Ga", 0.3333, 0.6667, 0.3746], ["Ga", 0.3333, 0.1667, 0.3746], ["Ga", 0.5, 0.5, 0.3746], ["Ga", 0.6667, 0.8333, 0.3746], ["Ga", 0.5, 0.0, 0.3746], ["Ga", 0.6667, 0.3333, 0.3746], ["Ga", 0.8333, 0.6667, 0.3746], ["Ga", 0.8333, 0.1667, 0.3746], ["N", 0.1667, 0.6667, 0.361], ["N", 0.3333, 1.0, 0.361], ["N", 0.1667, 0.1667, 0.361], ["N", 0.3333, 0.5, 0.361], ["N", 0.5, 0.8333, 0.361], ["N", 0.5, 0.3333, 0.361], ["N", 0.6667, 0.6667, 0.361], ["N", 0.8333, 1.0, 0.361], ["N", 0.6667, 0.1667, 0.361], ["N", 0.8333, 0.5, 0.361], ["N", 0.0, 0.8333, 0.361], ["N", 1.0, 0.3333, 0.361], ["H", 0.3333, 1.0, 0.3394], ["H", 0.1667, 0.1667, 0.3394], ["H", 0.3333, 0.5, 0.3394], ["H", 0.5, 0.8333, 0.3394], ["H", 0.6667, 0.6667, 0.3394], ["H", 0.6667, 0.1667, 0.3394], ["H", 0.8333, 0.5, 0.3394], ["H", 0.0, 0.8333, 0.3394], ["H", 1.0, 0.3333, 0.3394], ["Ga", 0.9939, 0.4946, 0.9997], ["Ga", 0.1666, 0.8356, 0.0037], ["Ga", 0.9998, 0.0011, 0.0026], ["Ga", 0.1599, 0.3318, 0.9977], ["Ga", 0.3313, 0.6651, 0.998], ["Ga", 0.3366, 0.1721, 0.0021], ["Ga", 0.4951, 0.4998, 0.9998], ["Ga", 0.6577, 0.829, 0.9987], ["Ga", 0.4959, 0.9947, 0.9987], ["Ga", 0.6651, 0.3335, 0.0015], ["Ga", 0.8335, 0.6692, 0.001], ["Ga", 0.8293, 0.167, 0.9991], ["N", 0.164, 0.6637, 0.0127], ["N", 0.3356, 0.0028, 0.0145], ["N", 0.1662, 0.1703, 0.0139], ["N", 0.3281, 0.4982, 0.0123], ["N", 0.494, 0.8293, 0.0135], ["N", 0.5012, 0.3381, 0.0145], ["N", 0.6629, 0.6665, 0.0132], ["N", 0.828, 0.998, 0.0123], ["N", 0.6624, 0.1642, 0.013], ["N", 0.8321, 0.5006, 0.0141], ["N", 0.9979, 0.8336, 0.0151], ["N", 0.9951, 0.3298, 0.0136], ["Ga", 0.1668, 0.6653, 0.0547], ["Ga", 0.3349, 0.0009, 0.0555], ["Ga", 0.167, 0.1682, 0.0552], ["Ga", 0.3324, 0.4997, 0.0543], ["Ga", 0.499, 0.8326, 0.0547], ["Ga", 0.5006, 0.3346, 0.0556], ["Ga", 0.6659, 0.6668, 0.0548], ["Ga", 0.8318, 0.9997, 0.0546], ["Ga", 0.6661, 0.1658, 0.0547], ["Ga", 0.8337, 0.5002, 0.0553], ["Ga", 0.9993, 0.833, 0.0561], ["Ga", 0.9997, 0.3326, 0.0548], ["N", 0.0, 0.5, 0.0686], ["N", 0.1667, 0.8333, 0.0686], ["N", 0.0, 0.0, 0.0686], ["N", 0.1667, 0.3333, 0.0686], ["N", 0.3333, 0.6667, 0.0686], ["N", 0.3333, 0.1667, 0.0686], ["N", 0.5, 0.5, 0.0686], ["N", 0.6667, 0.8333, 0.0686], ["N", 0.5, 0.0, 0.0686], ["N", 0.6667, 0.3333, 0.0686], ["N", 0.8333, 0.6667, 0.0686], ["N", 0.8333, 0.1667, 0.0686], ["Ga", 0.0, 0.5, 0.1101], ["Ga", 0.1667, 0.8333, 0.1101], ["Ga", 0.0, 0.0, 0.1101], ["Ga", 0.1667, 0.3333, 0.1101], ["Ga", 0.3333, 0.6667, 0.1101], ["Ga", 0.3333, 0.1667, 0.1101], ["Ga", 0.5, 0.5, 0.1101], ["Ga", 0.6667, 0.8333, 0.1101], ["Ga", 0.5, 0.0, 0.1101], ["Ga", 0.6667, 0.3333, 0.1101], ["Ga", 0.8333, 0.6667, 0.1101], ["Ga", 0.8333, 0.1667, 0.1101], ["N", 0.1667, 0.6667, 0.1237], ["N", 0.3333, 1.0, 0.1237], ["N", 0.1667, 0.1667, 0.1237], ["N", 0.3333, 0.5, 0.1237], ["N", 0.5, 0.8333, 0.1237], ["N", 0.5, 0.3333, 0.1237], ["N", 0.6667, 0.6667, 0.1237], ["N", 0.8333, 1.0, 0.1237], ["N", 0.6667, 0.1667, 0.1237], ["N", 0.8333, 0.5, 0.1237], ["N", 0.0, 0.8333, 0.1237], ["N", 1.0, 0.3333, 0.1237], ["Ga", 0.1667, 0.6667, 0.1652], ["Ga", 0.3333, 1.0, 0.1652], ["Ga", 0.1667, 0.1667, 0.1652], ["Ga", 0.3333, 0.5, 0.1652], ["Ga", 0.5, 0.8333, 0.1652], ["Ga", 0.5, 0.3333, 0.1652], ["Ga", 0.6667, 0.6667, 0.1652], ["Ga", 0.8333, 1.0, 0.1652], ["Ga", 0.6667, 0.1667, 0.1652], ["Ga", 0.8333, 0.5, 0.1652], ["Ga", 0.0, 0.8333, 0.1652], ["Ga", 1.0, 0.3333, 0.1652], ["N", 0.0, 0.5, 0.1787], ["N", 0.1667, 0.8333, 0.1787], ["N", 0.0, 0.0, 0.1787], ["N", 0.1667, 0.3333, 0.1787], ["N", 0.3333, 0.6667, 0.1787], ["N", 0.3333, 0.1667, 0.1787], ["N", 0.5, 0.5, 0.1787], ["N", 0.6667, 0.8333, 0.1787], ["N", 0.5, 0.0, 0.1787], ["N", 0.6667, 0.3333, 0.1787], ["N", 0.8333, 0.6667, 0.1787], ["N", 0.8333, 0.1667, 0.1787], ["Ga", 0.0, 0.5, 0.2202], ["Ga", 0.1667, 0.8333, 0.2202], ["Ga", 0.0, 0.0, 0.2202], ["Ga", 0.1667, 0.3333, 0.2202], ["Ga", 0.3333, 0.6667, 0.2202], ["Ga", 0.3333, 0.1667, 0.2202], ["Ga", 0.5, 0.5, 0.2202], ["Ga", 0.6667, 0.8333, 0.2202], ["Ga", 0.5, 0.0, 0.2202], ["Ga", 0.6667, 0.3333, 0.2202], ["Ga", 0.8333, 0.6667, 0.2202], ["Ga", 0.8333, 0.1667, 0.2202], ["N", 0.1667, 0.6667, 0.2338], ["N", 0.3333, 1.0, 0.2338], ["N", 0.1667, 0.1667, 0.2338], ["N", 0.3333, 0.5, 0.2338], ["N", 0.5, 0.8333, 0.2338], ["N", 0.5, 0.3333, 0.2338], ["N", 0.6667, 0.6667, 0.2338], ["N", 0.8333, 1.0, 0.2338], ["N", 0.6667, 0.1667, 0.2338], ["N", 0.8333, 0.5, 0.2338], ["N", 0.0, 0.8333, 0.2338], ["N", 1.0, 0.3333, 0.2338], ["H", 0.3333, 1.0, 0.2554], ["H", 0.1667, 0.1667, 0.2554], ["H", 0.3333, 0.5, 0.2554], ["H", 0.5, 0.8333, 0.2554], ["H", 0.6667, 0.6667, 0.2554], ["H", 0.6667, 0.1667, 0.2554], ["H", 0.8333, 0.5, 0.2554], ["H", 0.0, 0.8333, 0.2554], ["H", 1.0, 0.3333, 0.2554], ["Y", 0.9396, 0.7097, 0.7688], ["O", 0.6834, 0.7073, 0.8584], ["O", 0.2907, 0.3545, 0.8875], ["O", 0.5103, 0.0158, 0.6328], ["Hf", 0.7232, 0.3061, 0.7729], ["Y", 0.7802, 0.347, 0.7039], ["O", 0.7793, 0.5005, 0.7871], ["O", 0.5008, 0.9791, 0.9599], ["Y", 0.3021, 0.6587, 0.8065], ["O", 0.6968, 0.8799, 0.6364], ["O", 0.2621, 0.5508, 0.7652], ["O", 0.2392, 0.0186, 0.7945], ["O", 0.5191, 0.5044, 0.6338], ["O", 0.0161, 0.4998, 0.6888], ["Hf", 0.867, 0.7073, 0.8851], ["O", 0.9902, 0.1386, 0.7695], ["O", 0.1557, 0.3375, 0.6839], ["O", 0.5346, 0.1781, 0.791], ["O", 0.0026, 0.9089, 0.7461], ["Y", 0.8364, 0.9822, 0.9382], ["O", 0.1438, 0.3395, 0.959], ["O", 0.1712, 0.853, 0.9645], ["O", 0.3391, 0.6574, 0.6357], ["O", 0.2006, 0.0305, 0.9053], ["O", 0.309, 0.3113, 0.7957], ["O", 0.9316, 0.7522, 0.6899], ["O", 0.7594, 0.1692, 0.8014], ["Hf", 0.009, 0.3482, 0.6597], ["O", 0.3336, 0.1579, 0.6343], ["Hf", 0.7412, 0.9097, 0.87], ["Y", 0.4024, 0.2188, 0.8204], ["O", 0.2464, 0.5622, 0.8473], ["O", 0.018, 0.0416, 0.6938], ["O", 0.8189, 0.8446, 0.9051], ["Y", 0.6301, 0.1625, 0.9342], ["O", 0.5621, 0.6387, 0.7499], ["O", 0.7104, 0.9442, 0.7576], ["Hf", 0.1856, 0.0193, 0.9461], ["O", 0.3447, 0.86, 0.9112], ["O", 0.6574, 0.9669, 0.9061], ["O", 0.8493, 0.198, 0.6336], ["O", 0.989, 0.4837, 0.9607], ["O", 0.118, 0.7514, 0.7403], ["Y", 0.3712, 0.5237, 0.6633], ["Hf", 0.2843, 0.8917, 0.7668], ["Hf", 0.1801, 0.1773, 0.665], ["O", 0.9846, 0.8751, 0.8633], ["O", 0.1832, 0.783, 0.6864], ["Hf", 0.5601, 0.7983, 0.7306], ["O", 0.5051, 0.179, 0.9015], ["O", 0.7738, 0.4683, 0.6671], ["O", 0.1292, 0.7373, 0.7946], ["O", 0.8248, 0.664, 0.9621], ["O", 0.4143, 0.882, 0.7973], ["O", 0.1304, 0.5009, 0.9108], ["Y", 0.8336, 0.0069, 0.7981], ["O", 0.3398, 0.1774, 0.9632], ["Y", 0.3135, 0.4616, 0.9286], ["Y", 0.3141, 0.9487, 0.6553], ["Y", 0.4322, 0.225, 0.7155], ["O", 0.2529, 0.085, 0.8523], ["Y", 0.854, 0.867, 0.6633], ["O", 0.8743, 0.5598, 0.8577], ["O", 0.8133, 0.3132, 0.9075], ["O", 0.2511, 0.0576, 0.6856], ["O", 0.8407, 0.2787, 0.7441], ["O", 0.4086, 0.6589, 0.701], ["O", 0.5149, 0.1165, 0.8498], ["O", 0.0283, 0.0298, 0.6367], ["O", 0.1364, 0.8005, 0.6323], ["Y", 0.1061, 0.8766, 0.8282], ["Hf", 0.3913, 0.4791, 0.7676], ["O", 0.6998, 0.9153, 0.6988], ["Y", 0.8775, 0.0984, 0.7282], ["Hf", 0.5711, 0.0418, 0.8173], ["Y", 0.6781, 0.0455, 0.6616], ["O", 0.8594, 0.7018, 0.6351], ["O", 0.881, 0.8052, 0.8034], ["Hf", 0.6689, 0.5078, 0.9444], ["O", 0.5729, 0.1854, 0.6828], ["O", 0.6357, 0.9177, 0.835], ["Hf", 0.9743, 0.3279, 0.9312], ["O", 0.6333, 0.3342, 0.7379], ["O", 0.2308, 0.8229, 0.8568], ["Y", 0.0989, 0.6045, 0.8712], ["O", 0.3311, 0.6662, 0.9577], ["O", 0.1676, 0.3306, 0.6339], ["O", 0.9071, 0.0597, 0.8512], ["O", 0.4551, 0.6555, 0.9043], ["Y", 0.4259, 0.5361, 0.8617], ["O", 0.4952, 0.4956, 0.9595], ["O", 0.4743, 0.5908, 0.809], ["Y", 0.179, 0.135, 0.765], ["Y", 0.5559, 0.3404, 0.651], ["Y", 0.2143, 0.6424, 0.7166], ["Hf", 0.9792, 0.6401, 0.6605], ["Y", 0.14, 0.6756, 0.939], ["O", 0.6408, 0.8293, 0.9596], ["Y", 0.6858, 0.6067, 0.8181], ["O", 0.3992, 0.3344, 0.6789], ["O", 0.399, 0.834, 0.7403], ["O", 0.0143, 0.0024, 0.9631], ["Y", 0.673, 0.3507, 0.8742], ["O", 0.0075, 0.5003, 0.6336], ["O", 0.9907, 0.1697, 0.9127], ["Hf", 0.4875, 0.8167, 0.9302], ["O", 0.5522, 0.4131, 0.8441], ["O", 0.0192, 0.6949, 0.9055], ["O", 0.2871, 0.0338, 0.7389], ["O", 0.6878, 0.5172, 0.9032], ["Hf", 0.1014, 0.8993, 0.711], ["O", 0.8565, 0.2095, 0.6874], ["O", 0.8246, 0.1702, 0.959], ["Hf", 0.3446, 0.0046, 0.8813], ["O", 0.6602, 0.3402, 0.9618], ["O", 0.3298, 0.3192, 0.74], ["Y", 0.1044, 0.1306, 0.8774]]}, "structure_after_r2scan": {"lattice_angstrom": [[9.567, 5.524, 0.0], [-9.567, 5.524, 0.0], [0.0, 0.0, 47.171]], "sites_fractional": [["Ga", 0.0068, 0.5013, 0.5943], ["Ga", 0.1593, 0.8257, 0.5933], ["Ga", 0.0057, 0.0051, 0.5967], ["Ga", 0.171, 0.3344, 0.5944], ["Ga", 0.3348, 0.6662, 0.5972], ["Ga", 0.3302, 0.1614, 0.5946], ["Ga", 0.5046, 0.507, 0.595], ["Ga", 0.6706, 0.8401, 0.5973], ["Ga", 0.5011, 0.9979, 0.5936], ["Ga", 0.6735, 0.3352, 0.5853], ["Ga", 0.8361, 0.6749, 0.5962], ["Ga", 0.841, 0.1708, 0.5946], ["N", 0.17, 0.6656, 0.5804], ["N", 0.3319, 0.996, 0.5811], ["N", 0.1697, 0.1678, 0.5807], ["N", 0.3368, 0.5007, 0.581], ["N", 0.5026, 0.8327, 0.5816], ["N", 0.5023, 0.3327, 0.5818], ["N", 0.6704, 0.673, 0.5818], ["N", 0.8388, 0.0038, 0.5817], ["N", 0.6706, 0.1662, 0.5802], ["N", 0.8388, 0.5065, 0.5814], ["N", 0.9998, 0.8379, 0.5806], ["N", 0.0047, 0.3357, 0.5804], ["Ga", 0.1684, 0.6668, 0.5398], ["Ga", 0.3327, 0.999, 0.5399], ["Ga", 0.1658, 0.1663, 0.5399], ["Ga", 0.3332, 0.5006, 0.5402], ["Ga", 0.5002, 0.8316, 0.5405], ["Ga", 0.4975, 0.3334, 0.5393], ["Ga", 0.6676, 0.6687, 0.5406], ["Ga", 0.8342, 0.9996, 0.5406], ["Ga", 0.6672, 0.1637, 0.5386], ["Ga", 0.8374, 0.5046, 0.5391], ["Ga", 1.0, 0.8349, 0.54], ["Ga", 0.001, 0.3336, 0.5397], ["N", 0.0, 0.5, 0.5262], ["N", 0.1667, 0.8333, 0.5262], ["N", 0.0, 0.0, 0.5262], ["N", 0.1667, 0.3333, 0.5262], ["N", 0.3333, 0.6667, 0.5262], ["N", 0.3333, 0.1667, 0.5262], ["N", 0.5, 0.5, 0.5262], ["N", 0.6667, 0.8333, 0.5262], ["N", 0.5, 0.0, 0.5262], ["N", 0.6667, 0.3333, 0.5262], ["N", 0.8333, 0.6667, 0.5262], ["N", 0.8333, 0.1667, 0.5262], ["Ga", 0.0, 0.5, 0.4847], ["Ga", 0.1667, 0.8333, 0.4847], ["Ga", 0.0, 0.0, 0.4847], ["Ga", 0.1667, 0.3333, 0.4847], ["Ga", 0.3333, 0.6667, 0.4847], ["Ga", 0.3333, 0.1667, 0.4847], ["Ga", 0.5, 0.5, 0.4847], ["Ga", 0.6667, 0.8333, 0.4847], ["Ga", 0.5, 0.0, 0.4847], ["Ga", 0.6667, 0.3333, 0.4847], ["Ga", 0.8333, 0.6667, 0.4847], ["Ga", 0.8333, 0.1667, 0.4847], ["N", 0.1667, 0.6667, 0.4711], ["N", 0.3333, 1.0, 0.4711], ["N", 0.1667, 0.1667, 0.4711], ["N", 0.3333, 0.5, 0.4711], ["N", 0.5, 0.8333, 0.4711], ["N", 0.5, 0.3333, 0.4711], ["N", 0.6667, 0.6667, 0.4711], ["N", 0.8333, 1.0, 0.4711], ["N", 0.6667, 0.1667, 0.4711], ["N", 0.8333, 0.5, 0.4711], ["N", 0.0, 0.8333, 0.4711], ["N", 1.0, 0.3333, 0.4711], ["Ga", 0.1667, 0.6667, 0.4296], ["Ga", 0.3333, 1.0, 0.4296], ["Ga", 0.1667, 0.1667, 0.4296], ["Ga", 0.3333, 0.5, 0.4296], ["Ga", 0.5, 0.8333, 0.4296], ["Ga", 0.5, 0.3333, 0.4296], ["Ga", 0.6667, 0.6667, 0.4296], ["Ga", 0.8333, 1.0, 0.4296], ["Ga", 0.6667, 0.1667, 0.4296], ["Ga", 0.8333, 0.5, 0.4296], ["Ga", 0.0, 0.8333, 0.4296], ["Ga", 1.0, 0.3333, 0.4296], ["N", 0.0, 0.5, 0.4161], ["N", 0.1667, 0.8333, 0.4161], ["N", 0.0, 0.0, 0.4161], ["N", 0.1667, 0.3333, 0.4161], ["N", 0.3333, 0.6667, 0.4161], ["N", 0.3333, 0.1667, 0.4161], ["N", 0.5, 0.5, 0.4161], ["N", 0.6667, 0.8333, 0.4161], ["N", 0.5, 0.0, 0.4161], ["N", 0.6667, 0.3333, 0.4161], ["N", 0.8333, 0.6667, 0.4161], ["N", 0.8333, 0.1667, 0.4161], ["Ga", 0.0, 0.5, 0.3746], ["Ga", 0.1667, 0.8333, 0.3746], ["Ga", 0.0, 0.0, 0.3746], ["Ga", 0.1667, 0.3333, 0.3746], ["Ga", 0.3333, 0.6667, 0.3746], ["Ga", 0.3333, 0.1667, 0.3746], ["Ga", 0.5, 0.5, 0.3746], ["Ga", 0.6667, 0.8333, 0.3746], ["Ga", 0.5, 0.0, 0.3746], ["Ga", 0.6667, 0.3333, 0.3746], ["Ga", 0.8333, 0.6667, 0.3746], ["Ga", 0.8333, 0.1667, 0.3746], ["N", 0.1667, 0.6667, 0.361], ["N", 0.3333, 1.0, 0.361], ["N", 0.1667, 0.1667, 0.361], ["N", 0.3333, 0.5, 0.361], ["N", 0.5, 0.8333, 0.361], ["N", 0.5, 0.3333, 0.361], ["N", 0.6667, 0.6667, 0.361], ["N", 0.8333, 1.0, 0.361], ["N", 0.6667, 0.1667, 0.361], ["N", 0.8333, 0.5, 0.361], ["N", 0.0, 0.8333, 0.361], ["N", 1.0, 0.3333, 0.361], ["H", 0.3333, 1.0, 0.3394], ["H", 0.1667, 0.1667, 0.3394], ["H", 0.3333, 0.5, 0.3394], ["H", 0.5, 0.8333, 0.3394], ["H", 0.6667, 0.6667, 0.3394], ["H", 0.6667, 0.1667, 0.3394], ["H", 0.8333, 0.5, 0.3394], ["H", 0.0, 0.8333, 0.3394], ["H", 1.0, 0.3333, 0.3394], ["Ga", 0.9918, 0.4919, 0.0001], ["Ga", 0.1659, 0.8353, 0.0033], ["Ga", 0.998, 0.9998, 0.0025], ["Ga", 0.1579, 0.3293, 0.9987], ["Ga", 0.3291, 0.6641, 0.9988], ["Ga", 0.336, 0.1715, 0.0022], ["Ga", 0.4959, 0.4994, 0.0007], ["Ga", 0.6577, 0.8282, 0.9989], ["Ga", 0.4944, 0.9931, 0.9989], ["Ga", 0.6643, 0.332, 0.0017], ["Ga", 0.8332, 0.6677, 0.0008], ["Ga", 0.8293, 0.1656, 0.999], ["N", 0.1617, 0.6632, 0.0129], ["N", 0.3347, 0.0019, 0.0144], ["N", 0.1651, 0.1679, 0.0142], ["N", 0.3276, 0.497, 0.0127], ["N", 0.4938, 0.8287, 0.0138], ["N", 0.5006, 0.3366, 0.0148], ["N", 0.6642, 0.6664, 0.0135], ["N", 0.8274, 0.9972, 0.0126], ["N", 0.6618, 0.1626, 0.0129], ["N", 0.8307, 0.4993, 0.0142], ["N", 0.9972, 0.8326, 0.0149], ["N", 0.9936, 0.3283, 0.0141], ["Ga", 0.1663, 0.6654, 0.0548], ["Ga", 0.3348, 0.0008, 0.0554], ["Ga", 0.1667, 0.1678, 0.0553], ["Ga", 0.3323, 0.4996, 0.0545], ["Ga", 0.4991, 0.8327, 0.0548], ["Ga", 0.5004, 0.3343, 0.0557], ["Ga", 0.6664, 0.667, 0.0548], ["Ga", 0.8317, 0.9997, 0.0546], ["Ga", 0.666, 0.1656, 0.0546], ["Ga", 0.8335, 0.5002, 0.0552], ["Ga", 0.9991, 0.8329, 0.0559], ["Ga", 0.9993, 0.3324, 0.055], ["N", 0.0, 0.5, 0.0686], ["N", 0.1667, 0.8333, 0.0686], ["N", 0.0, 0.0, 0.0686], ["N", 0.1667, 0.3333, 0.0686], ["N", 0.3333, 0.6667, 0.0686], ["N", 0.3333, 0.1667, 0.0686], ["N", 0.5, 0.5, 0.0686], ["N", 0.6667, 0.8333, 0.0686], ["N", 0.5, 0.0, 0.0686], ["N", 0.6667, 0.3333, 0.0686], ["N", 0.8333, 0.6667, 0.0686], ["N", 0.8333, 0.1667, 0.0686], ["Ga", 0.0, 0.5, 0.1101], ["Ga", 0.1667, 0.8333, 0.1101], ["Ga", 0.0, 0.0, 0.1101], ["Ga", 0.1667, 0.3333, 0.1101], ["Ga", 0.3333, 0.6667, 0.1101], ["Ga", 0.3333, 0.1667, 0.1101], ["Ga", 0.5, 0.5, 0.1101], ["Ga", 0.6667, 0.8333, 0.1101], ["Ga", 0.5, 0.0, 0.1101], ["Ga", 0.6667, 0.3333, 0.1101], ["Ga", 0.8333, 0.6667, 0.1101], ["Ga", 0.8333, 0.1667, 0.1101], ["N", 0.1667, 0.6667, 0.1237], ["N", 0.3333, 1.0, 0.1237], ["N", 0.1667, 0.1667, 0.1237], ["N", 0.3333, 0.5, 0.1237], ["N", 0.5, 0.8333, 0.1237], ["N", 0.5, 0.3333, 0.1237], ["N", 0.6667, 0.6667, 0.1237], ["N", 0.8333, 1.0, 0.1237], ["N", 0.6667, 0.1667, 0.1237], ["N", 0.8333, 0.5, 0.1237], ["N", 0.0, 0.8333, 0.1237], ["N", 1.0, 0.3333, 0.1237], ["Ga", 0.1667, 0.6667, 0.1652], ["Ga", 0.3333, 1.0, 0.1652], ["Ga", 0.1667, 0.1667, 0.1652], ["Ga", 0.3333, 0.5, 0.1652], ["Ga", 0.5, 0.8333, 0.1652], ["Ga", 0.5, 0.3333, 0.1652], ["Ga", 0.6667, 0.6667, 0.1652], ["Ga", 0.8333, 1.0, 0.1652], ["Ga", 0.6667, 0.1667, 0.1652], ["Ga", 0.8333, 0.5, 0.1652], ["Ga", 0.0, 0.8333, 0.1652], ["Ga", 1.0, 0.3333, 0.1652], ["N", 0.0, 0.5, 0.1787], ["N", 0.1667, 0.8333, 0.1787], ["N", 0.0, 0.0, 0.1787], ["N", 0.1667, 0.3333, 0.1787], ["N", 0.3333, 0.6667, 0.1787], ["N", 0.3333, 0.1667, 0.1787], ["N", 0.5, 0.5, 0.1787], ["N", 0.6667, 0.8333, 0.1787], ["N", 0.5, 0.0, 0.1787], ["N", 0.6667, 0.3333, 0.1787], ["N", 0.8333, 0.6667, 0.1787], ["N", 0.8333, 0.1667, 0.1787], ["Ga", 0.0, 0.5, 0.2202], ["Ga", 0.1667, 0.8333, 0.2202], ["Ga", 0.0, 0.0, 0.2202], ["Ga", 0.1667, 0.3333, 0.2202], ["Ga", 0.3333, 0.6667, 0.2202], ["Ga", 0.3333, 0.1667, 0.2202], ["Ga", 0.5, 0.5, 0.2202], ["Ga", 0.6667, 0.8333, 0.2202], ["Ga", 0.5, 0.0, 0.2202], ["Ga", 0.6667, 0.3333, 0.2202], ["Ga", 0.8333, 0.6667, 0.2202], ["Ga", 0.8333, 0.1667, 0.2202], ["N", 0.1667, 0.6667, 0.2338], ["N", 0.3333, 1.0, 0.2338], ["N", 0.1667, 0.1667, 0.2338], ["N", 0.3333, 0.5, 0.2338], ["N", 0.5, 0.8333, 0.2338], ["N", 0.5, 0.3333, 0.2338], ["N", 0.6667, 0.6667, 0.2338], ["N", 0.8333, 1.0, 0.2338], ["N", 0.6667, 0.1667, 0.2338], ["N", 0.8333, 0.5, 0.2338], ["N", 0.0, 0.8333, 0.2338], ["N", 1.0, 0.3333, 0.2338], ["H", 0.3333, 1.0, 0.2554], ["H", 0.1667, 0.1667, 0.2554], ["H", 0.3333, 0.5, 0.2554], ["H", 0.5, 0.8333, 0.2554], ["H", 0.6667, 0.6667, 0.2554], ["H", 0.6667, 0.1667, 0.2554], ["H", 0.8333, 0.5, 0.2554], ["H", 0.0, 0.8333, 0.2554], ["H", 1.0, 0.3333, 0.2554], ["Y", 0.9323, 0.7056, 0.7656], ["O", 0.6834, 0.6995, 0.86], ["O", 0.3134, 0.3516, 0.8952], ["O", 0.5097, 0.0148, 0.6321], ["Hf", 0.7266, 0.2973, 0.7722], ["Y", 0.7762, 0.3379, 0.7035], ["O", 0.7899, 0.4923, 0.7859], ["O", 0.4934, 0.974, 0.96], ["Y", 0.4038, 0.6883, 0.8087], ["O", 0.6956, 0.8762, 0.6355], ["O", 0.3167, 0.5777, 0.7677], ["O", 0.2465, 0.0208, 0.7939], ["O", 0.5165, 0.4981, 0.6331], ["O", 0.0109, 0.4935, 0.688], ["Hf", 0.8728, 0.6979, 0.8838], ["O", 0.9836, 0.1244, 0.7694], ["O", 0.1511, 0.3313, 0.6832], ["O", 0.5412, 0.1838, 0.7926], ["O", 0.9992, 0.9087, 0.7444], ["Y", 0.8327, 0.9789, 0.9369], ["O", 0.1359, 0.3289, 0.9604], ["O", 0.1704, 0.8547, 0.9641], ["O", 0.3352, 0.6523, 0.6349], ["O", 0.1904, 0.009, 0.906], ["O", 0.316, 0.3125, 0.794], ["O", 0.9283, 0.7459, 0.6891], ["O", 0.7544, 0.1495, 0.8009], ["Hf", 0.0039, 0.3419, 0.6595], ["O", 0.3297, 0.1531, 0.6335], ["Hf", 0.715, 0.8897, 0.8696], ["Y", 0.3992, 0.218, 0.8199], ["O", 0.3162, 0.5836, 0.8484], ["O", 0.0139, 0.035, 0.6925], ["O", 0.8461, 0.8681, 0.9012], ["Y", 0.6309, 0.1587, 0.9348], ["O", 0.5755, 0.6268, 0.7409], ["O", 0.7016, 0.925, 0.7563], ["Hf", 0.1824, 0.0209, 0.9465], ["O", 0.3309, 0.8322, 0.909], ["O", 0.6487, 0.9581, 0.9074], ["O", 0.8456, 0.1938, 0.633], ["O", 0.9822, 0.476, 0.9613], ["O", 0.1101, 0.7437, 0.7373], ["Y", 0.366, 0.5154, 0.6621], ["Hf", 0.2788, 0.8791, 0.7651], ["Hf", 0.1756, 0.1714, 0.6644], ["O", 0.9965, 0.8591, 0.8613], ["O", 0.1806, 0.7788, 0.6842], ["Hf", 0.5541, 0.7844, 0.7278], ["O", 0.5016, 0.1712, 0.9031], ["O", 0.7697, 0.4598, 0.6665], ["O", 0.1169, 0.7402, 0.7906], ["O", 0.828, 0.6582, 0.9616], ["O", 0.4179, 0.8862, 0.7948], ["O", 0.1391, 0.497, 0.9135], ["Y", 0.826, 0.983, 0.7961], ["O", 0.3385, 0.1782, 0.9633], ["Y", 0.3123, 0.456, 0.9321], ["Y", 0.313, 0.9472, 0.6542], ["Y", 0.4288, 0.2153, 0.7147], ["O", 0.251, 0.0874, 0.8533], ["Y", 0.8492, 0.8601, 0.663], ["O", 0.8352, 0.5505, 0.8546], ["O", 0.8101, 0.3073, 0.9086], ["O", 0.2488, 0.0529, 0.6846], ["O", 0.8385, 0.2649, 0.7431], ["O", 0.4025, 0.654, 0.6982], ["O", 0.5213, 0.121, 0.8508], ["O", 0.0243, 0.0235, 0.636], ["O", 0.1337, 0.798, 0.6315], ["Y", 0.1141, 0.8673, 0.825], ["Hf", 0.4191, 0.4797, 0.765], ["O", 0.6973, 0.9071, 0.6973], ["Y", 0.8731, 0.0842, 0.7276], ["Hf", 0.567, 0.0411, 0.817], ["Y", 0.675, 0.0396, 0.661], ["O", 0.8554, 0.6951, 0.6345], ["O", 0.8861, 0.7992, 0.8025], ["Hf", 0.667, 0.5025, 0.9447], ["O", 0.5694, 0.1786, 0.6821], ["O", 0.5988, 0.8845, 0.8343], ["Hf", 0.9745, 0.3234, 0.931], ["O", 0.6304, 0.3206, 0.738], ["O", 0.2658, 0.8428, 0.8535], ["Y", 0.2154, 0.6564, 0.8771], ["O", 0.3238, 0.664, 0.9592], ["O", 0.1641, 0.325, 0.6333], ["O", 0.8797, 0.0271, 0.8499], ["O", 0.4517, 0.6539, 0.9061], ["Y", 0.4533, 0.5153, 0.8683], ["O", 0.5001, 0.4981, 0.9609], ["O", 0.5312, 0.5907, 0.8019], ["Y", 0.1805, 0.1348, 0.7645], ["Y", 0.5522, 0.3344, 0.6508], ["Y", 0.212, 0.6435, 0.7135], ["Hf", 0.9758, 0.635, 0.6597], ["Y", 0.1239, 0.6675, 0.9397], ["O", 0.6407, 0.8255, 0.9599], ["Y", 0.7161, 0.5912, 0.8203], ["O", 0.3945, 0.3271, 0.678], ["O", 0.3941, 0.8284, 0.7373], ["O", 0.0081, 0.9983, 0.9631], ["Y", 0.6725, 0.3426, 0.8745], ["O", 0.0037, 0.495, 0.633], ["O", 0.9884, 0.1669, 0.9121], ["Hf", 0.4816, 0.8112, 0.9321], ["O", 0.5469, 0.3998, 0.8461], ["O", 0.0244, 0.6759, 0.9018], ["O", 0.2823, 0.0256, 0.7381], ["O", 0.6832, 0.5159, 0.9037], ["Hf", 0.0985, 0.8957, 0.7099], ["O", 0.8529, 0.2015, 0.6868], ["O", 0.8229, 0.1642, 0.9592], ["Hf", 0.3457, 0.0131, 0.88], ["O", 0.6581, 0.3357, 0.9622], ["O", 0.3292, 0.3113, 0.7383], ["Y", 0.0665, 0.0767, 0.8777]]}, "definitions": "The barrier for holes is the channel's valence edge less the insulator's, and that for electrons is the insulator's conduction edge less the channel's. By our own rule, the glass's valence edge passes over one filled level for every 20 anions, which in oxides usually puts it 0.2 to 0.7 eV under the highest, and with nitrogen can put it further. Its conduction edge passes over up to as many empty levels that are spread over fewer than ten atoms.", "run_times": ["r²SCAN and HSE06 on the channel's crystal (4 atoms): 11 s on 16 vCPUs (Intel Xeon).", "melt, quench and vibrations of the glass with PET-MAD, 6 runs (100 atoms): 817 to 2,435 s each on 4 vCPUs (AMD EPYC, Intel Xeon).", "r²SCAN relaxation of the glass in the DFT code, 6 runs (100 atoms): 162 to 617 s each on 16 vCPUs (AMD EPYC, Intel Xeon).", "levels of the glass in the DFT code, once with HSE06 and twice with dielectric-dependent PBE0, 6 runs (100 atoms): 438 to 1,400 s each on 16 vCPUs (AMD EPYC, Intel Xeon).", "melt and quench of the insulator on the channel with PET-MAD, 10 runs (285 atoms): 632 to 1,278 s each on 16 vCPUs (AMD EPYC, Intel Xeon).", "r²SCAN relaxation of the stack in the DFT code, 10 runs (375 atoms): 491 to 1,582 s each on 16 vCPUs (AMD EPYC, Intel Xeon)."]}